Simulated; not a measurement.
{"formula": "Mg3Al2Si3O12", "space_group": "Ia-3d", "property": "point defect", "of": {"defect": "Li on Mg's site"}, "method": {"name": "r²SCAN supercell at one k-point, searched from several starting structures in PBEsol, corrected for its size, and set against HSE06's band edges", "program": "VASP 6.6.1, with our DFT code for the band edges and the permittivity, and pydefect 0.10.1 for the correction", "known_error": "Twenty-four acceptors' levels were 0.26 eV from measured ones on average, and mostly too deep, and localised holes were up to 0.8 eV too deep; formation energies were 0.5 eV off for Schottky and Frenkel pairs, nearly all in halides, and a like calculation of neutral oxygen vacancies was 0.8 eV off."}, "notes": ["Charges from +1 to −1 were calculated, in a supercell of 80 atoms whose images lie 9.9 Å apart. There, at one mean-value k-point, away from Γ, VASP relaxed eight defect structures with PBEsol, and then, with r²SCAN, the best at each charge that the defect held. A relaxation stops, often at its first step in the second functional, once it is predicted to gain under 4 meV more in the first or 8 meV in the second, and that gain is counted. One that runs out of steps may have up to 50 meV left. The size correction (after Kumagai and Oba) uses a static permittivity of 13.1.", "The remaining notes are on the crystal's structure and ground state.", "The gap in r²SCAN is typically 20 to 30% too narrow, by our tests."], "caution": "Some of these results are doubtful; see the notes after them.", "structure": {"cell": {"a": 11.449}, "sites": [["Mg", "24c", 0.125, 0, 0.25], ["Al", "16a", 0, 0, 0], ["Si", "24d", 0.375, 0, 0.25], ["O", "96h", 0.033, 0.5506, 0.3467]], "relaxed_in": "r²SCAN", "starting_structure": "a measured one from the Crystallography Open Database"}, "values": {"host_band_gap_eV": 7.05, "stable_charges": [0, -1], "further_charges_may_be_stable": true, "transition_levels": [{"charges": "0/-1", "above_valence_band_eV": 1.65, "below_conduction_band_eV": 5.4, "kind": "hole localised at the defect"}], "formation_energy_with_fermi_level_at_valence_band_top_eV": {"0": 1.72, "-1": 3.38}, "formation_energy_with_fermi_level_in_mid_gap_eV": -0.15, "growth_for_these_energies": {"favours_the_defect": "most", "chemical_potentials_from_elements_at_0_K_eV": {"Li": -3.37, "Mg": -5.14}, "in_equilibrium_with": ["the phases into which the crystal would decompose, in its place", "O₂ gas at 1000 K and 1 bar", "solid MgAl₂O₄ from the Materials Project", "solid Al₂SiO₅ from the Materials Project", "solid MgSiO₃ from the Materials Project", "solid LiAl₅O₈ from the Materials Project"]}, "unpaired_electrons": {"0": 1, "-1": 0}, "capture_of_a_carrier": {"charge_before": 0, "captures": "electron", "zero_phonon_line_eV": 5.4, "relaxation_energy_eV": 1.82, "mean_phonon_energy_meV": 73, "huang_rhys_factor": 24.9, "classical_barrier_to_nonradiative_capture_eV": 1.77, "emission_peak_if_radiative_eV": 3.58, "emission_width_at_300_K_eV": 0.91}}, "ground_state": {"method": "r²SCAN", "program": "our DFT code", "energy_above_hull_meV_per_atom": 17, "magnetic_order": "none"}, "notes_on_the_results": {"notes": ["Aligned by the mean electrostatic potential, HSE06's valence-band top lies 0.89 eV below r²SCAN's, and its conduction-band bottom 0.14 eV above r²SCAN's, whose gap is 6.03 eV with the supercell's settings. Unless it is said below, a deep level stays put while those edges move, so its depth changes by that edge's shift.", "At the level (0/−1) the hole is localised on a single O (one with 1 Al, 1 Li, 1 Mg and 1 Si neighbours). Its energy is taken from the orbital that it empties, in the distorted cell with that orbital filled, since r²SCAN would spread it out, and moves with the valence-band top from r²SCAN to HSE06. It isn't known whether the defect can turn positive, since no starting structure put a second hole into the first one's distortion.", "At a charge of −1, it has 8 O at 2.25 to 2.43 Å, where Mg had 8 O at 2.20 to 2.34 Å. At a charge of 0 the defect has the localised hole. 61% of its orbital is on one O, with 31% in all on two more O nearby. The first O's bond to Si, of 1.62 Å, lengthens by 0.06 Å, its bond to Al, of 1.87 Å, lengthens by 0.16 Å, its bond to Li, of 2.25 Å, lengthens by 0.39 Å, and its bond to Mg, of 2.27 Å, lengthens by 0.08 Å. The O moves 0.22 Å relative to those neighbours.", "These energies put the crystal 17 meV per atom above its competing phases of other formulas, which is within the functional's error, so it is taken as level with them, which narrows the chemical potentials' range or fixes them.", "At a charge of 0 the defect can capture an electron from the conduction-band bottom, which frees 5.40 eV. The atoms then move, by 2.5 amu^½ Å in mass-weighted distance, and give 1.82 eV to phonons, so the emission peaks at 3.58 eV. Of that relaxation, 0.51 eV is the correction for the cell's size, mostly for the ions' polarisation beyond it. The motion and its forces are only those within the cell. By the forces that set off that motion, the phonons' mean energy is 73 meV, and so the Huang–Rhys factor is 25. That makes the band 0.86 eV wide at half its height in the cold, and 0.91 eV at 300 K. The two states' parabolas cross 1.8 eV up, which is the classical barrier to capture without light. Any error in HSE06's gap passes into these energies. Stiff modes rule the phonons' mean energy, so the Huang–Rhys factor is a lower bound. In our tests in GaN, this method's emission peaks were 0.15 to 0.9 eV too low.", "By this method a hole also traps itself in the perfect crystal, by 1.09 eV, so no more than the rest of its depth binds it to the defect.", "O₂ is taken as no richer than at 1000 K and 1 bar, and all else is at 0 K. With the Fermi level less than 3.68 eV below the conduction-band bottom its energy is below zero, so it would form until it had pushed the Fermi level back.", "Only the nearest neighbours are listed, so longer bonds may be left out. HSE06 often makes so wide a gap too narrow, by a few tenths of an eV or, in the widest, by over 2 eV, so levels may lie further from one edge or both than is given, and one just inside the true gap may be missed. The edges' error also passes into the formation energies of charged states, and of those with a shallow or localised carrier."]}, "run_times": {"this_property": ["Our DFT code, r²SCAN single point (80 atoms, 3×3×3 k-mesh): 8 s on 16 vCPUs (AMD EPYC).", "Our DFT code, HSE06 single point (80 atoms, 2×2×2 k-mesh): 2.9 min on 16 vCPUs (AMD EPYC).", "Our DFT code, r²SCAN single point with band energies (80 atoms, 3×3×3 k-mesh, bands at 4 k-points): 12 s on 16 vCPUs (AMD EPYC).", "Our DFT code, r²SCAN DFPT Γ-point phonons, permittivity and Born charges with their ground state (80 atoms, 3×3×3 k-mesh, further k-points of its own for the field's response): 2.5 min on 16 vCPUs (AMD EPYC).", "pydefect, finite-size charge corrections, 15 runs: 2 to 3 s each on 4 vCPUs (AMD EPYC), summing to 39 s.", "Its runs, timed or not, include those on the perfect crystal, and any on an element, but not those behind its hull of competing phases."]}}